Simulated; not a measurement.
{"what": "Modifying a surface, as before an etch: O replaced by 2 F, on bare wurtzite ZnO(10-10)", "coverage": "2 exchanges in the cell, which is 1.5 per nm², or 1/4 for each (1×1) cell of the unreconstructed face", "series": "The coverage changes, through 1, 2, 4, 6, 8 and 12 in the cell.", "method": "Plane-wave PAW DFT in our DFT code, with a smooth cutoff centred on 570 eV, a Γ-centred 2×2 mesh, a dipole correction, and Gaussian smearing of 0.02 eV, extrapolated to zero. Slabs and gases were relaxed in r²SCAN+rVV10. RPBE, rev-vdW-DF2 and HSE06 are single points on the r²SCAN+rVV10 structures and lattice, and of those only rev-vdW-DF2 has dispersion. The cell keeps the untreated lattice, so a modified layer can be strained. Energies have no zero-point, thermal or spin–orbit terms, and none is a barrier. Each slab's energy had a search for lower electronic states, spin-polarised ones included (a lighter one in HSE06). Each gas is the lowest of a few shapes, in each functional's own lowest spin, which needn't be the measured ground state.", "starting_surface": "Zn₆₄O₆₄, over 134.1 Å². The slab was cut from the bulk crystal, with 4 bilayers, of which the lowest 2 are held. Its back is bare and relaxed.", "search": "Basin hopping with short anneals, on the learned potentials PET-MAD-XS and PET-MAD-S (1.6), which have no spin, tried 7,406 structures, with the added atoms on the surface, in its bonds and beneath it. The lowest structures with other added elements were also tried here, first on a learned potential. The surface's own atoms could move, but none was added or lost beyond the exchange, which fixes only the net composition. A structure didn't count if a molecule had come off, if two like added atoms had bonded, if one lay among the held atoms, or if it stood over 6 Å above the starting top. DFT calculated 16 of them and relaxed 11, with PET-MAD-S choosing the optimiser's steps. The lowest in this cell needn't be the real surface's form, nor one that it can reach.", "known_errors": "This surface's values haven't been checked against measurements. On elemental metals, r²SCAN+rVV10 overbound 14 measured adatoms by a mean 12% of their bonds (0.41 eV), and RPBE erred by 5%. Against nine measured enthalpies of reactions among main-group gases, the bare electronic energies were off by a mean 2% (0.16 eV) in r²SCAN+rVV10, 8% in RPBE, 5% in rev-vdW-DF2 and 2% in HSE06. Against four of tungsten's fluorides, which also lack spin–orbit coupling, r²SCAN+rVV10 overbound by a mean 7% (0.9 eV). Removal energies haven't been checked against measurements, and aren't etch rates. They can jump by several eV between coverages, with how well the hole heals. Of about 1,600 whose remaining atoms another calculation also reached, a fifth were over 10% lower with the rest in its lowest known form. RPBE's removal energies can be far below the others'. In one test each on Si, TiN and HfO₂, relaxing the slabs in RPBE at its own volume raised them by 1, 5 and 19% (up to 0.65 eV), which closed under a fifth of that difference. A second search, twice as hard and from another seed, ended over 0.05 eV a cell above or below the first in 3 of 78 plain overlayers, and in 33 of 76 rebuilt layers. Those 33 differed by a median 3% of the mean reaction energy (0.04 eV), and four by over 10%. On the same structures and one k-point, VASP differed from our DFT code by a mean 0.7% in both 173 reaction energies (0.01 eV) and 100 removal energies (0.03 eV).", "lowest_structure_in_r²SCAN+rVV10": "The added atoms lie on the surface, and break none of its back bonds.", "reaction_energies_eV (negative is downhill)": [{"reaction": "O(surface) + 2 HF(g) → 2 F(surface) + H₂O(g)", "mean_from_the_starting_surface": {"r²SCAN+rVV10": -1.75, "RPBE": -1.42, "rev-vdW-DF2": -1.51, "HSE06": -1.6}, "methods_on_its_sign": "they agree", "mean_from_1_to_2_in_the_cell": {"r²SCAN+rVV10": -1.8, "RPBE": -1.48, "rev-vdW-DF2": -1.56, "HSE06": -1.67}}, {"reaction": "O(surface) + F₂(g) → 2 F(surface) + 1/2 O₂(g)", "mean_from_the_starting_surface": {"r²SCAN+rVV10": -4.89, "RPBE": -4.46, "rev-vdW-DF2": -4.5, "HSE06": -4.8}, "methods_on_its_sign": "they agree"}], "taking_off_an_atom": {"about": "The energy to take one atom of the surface into the gas, alone or with ligands from within 5 Å. PET-MAD-S ranked up to 12 unlike atoms that have enough within that reach, mostly with only their own and the nearest others, and DFT relaxed what the easiest of those left behind. That had no further search, so each value is an upper bound on its reaction's energy in this cell. A lone atom was taken from a modified site. Bonds and moves are net changes, since a like atom can drop into the hole. Only these products were tried.", "from_this_surface": [{"leaves_as": "ZnF₂(g)", "its_unpaired_electrons_in_r²SCAN+rVV10": 0, "energy_eV": {"r²SCAN+rVV10": 3.64, "RPBE": 2.14, "rev-vdW-DF2": 2.99, "HSE06": 2.99}, "methods_on_the_sign": "they agree", "bonds_cut": {"Zn–O": 2, "Zn–F": 4}, "its_ligands": "It had 2 of its 2 ligands, but by the net change it left 1 of those behind, and took 1 from other atoms.", "atoms_tried": 5, "largest_move_of_the_rest_Å": 0.62}]}, "the_modified_layer": {"about": "All in r²SCAN+rVV10, as means over each group. For the surface's own atoms, two numbers are the values before and after the modification. Bonds are judged by distance. A back bond joins two of the starting surface's atoms, other than H and terminal groups, and counts as broken once it's 25% longer or another atom has gone into it. ICOHP (more negative for a stronger covalent bond, and not a bond energy) and the bond order ICOBI come from our DFT code's own, still provisional projection, and compare only between bonds of the same elements. Bader's charges are left out where their basins are in doubt. Löwdin's depend on the projection, and show only trends.", "added_atoms": [{"atoms": "2 F, bonded to 3 Zn", "height_over_those_Å": 0.43, "Bader_charge_e": -0.78, "Löwdin_charge_e": -0.74, "F–Zn": {"length_Å": 2.039, "range_Å": [2.01, 2.08], "ICOHP_eV": -1.19, "ICOBI": 0.12}}, {"atoms": "2 F, bonded to 2 Zn", "height_over_those_Å": 1.34, "Bader_charge_e": -0.75, "Löwdin_charge_e": -0.71, "F–Zn": {"length_Å": 1.977, "range_Å": [1.91, 2.04], "ICOHP_eV": -1.59, "ICOBI": 0.19}}], "lowest_and_highest_added_atom_over_the_starting_top_Å": [-0.21, 1.36], "mean_distance_to_the_nearest_like_added_atom_Å": {"F": 2.96}, "the_surface's_atoms": [{"atoms": "6 Zn, bonded to 1 F of the added atoms", "rise_Å": 0.02, "Bader_charge_e": [1.27, 1.32], "change_of_Löwdin_charge_e": 0.02, "back_bonds_an_atom": {"before": 3.7, "kept": 3.0, "lost_in_the_exchange": 0.7}, "kept_back_bonds": {"to": "O", "length_Å": [1.946, 1.939], "ICOHP_eV": [-2.12, -2.17], "ICOBI": [0.27, 0.278]}}, {"atoms": "2 Zn, bonded to 2 F of the added atoms", "rise_Å": 0.36, "Bader_charge_e": [1.24, 1.38], "change_of_Löwdin_charge_e": 0.06, "back_bonds_an_atom": {"before": 3.0, "kept": 2.0, "lost_in_the_exchange": 1.0}, "kept_back_bonds": {"to": "O", "length_Å": [1.912, 1.948], "ICOHP_eV": [-2.2, -2.05], "ICOBI": [0.288, 0.271]}}], "broken_back_bonds_in_the_cell": 0}, "levels_eV": {"about": "The edges are the highest filled and lowest empty levels on the mesh, from the vacuum over the top face. The whole slab's are often states of its untreated back. They are a thin slab's, which may be surface states, and aren't the bulk's ionisation energy or electron affinity.", "edges": {"r²SCAN+rVV10": {"before": {"whole_slab": [-5.91, -4.65]}, "after": {"whole_slab": [-6.36, -5.07]}}, "HSE06": {"before": {"whole_slab": [-6.7, -4.17]}, "after": {"whole_slab": [-7.18, -4.62]}}}, "rise_of_the_vacuum_level_over_the_held_atoms'_potential": {"r²SCAN+rVV10": 0.42, "RPBE": 0.43, "rev-vdW-DF2": 0.42, "HSE06": 0.46}}, "other_structures": {"others_that_r²SCAN+rVV10_relaxed_to_within_0.01_to_0.2_eV_a_cell": 4, "some_with_other_sites_or_bonds (which needn't be the next lowest)": [{"r²SCAN+rVV10_energy_above_this_one_eV_a_cell": 0.4, "added_atoms": "2 F bonded to 2 Zn; 1 F bonded to 3 Zn; 1 F bonded to 3 Zn, with at least one of those over 0.6 Å above it. Broken bonds of the surface's own: 0."}]}, "structure": {"about": "Relaxed in r²SCAN+rVV10, in Cartesian Å, and without its 64 deepest atoms.", "cell": [[12.903, 0.0, 0.0], [0.0, 10.392, 0.0], [0.0, 0.0, 29.0]], "added": ["F 12.81 7.61 12.67", "F 0.10 2.40 12.67", "F 1.60 4.41 11.11", "F 11.30 9.61 11.11"], "others": ["Zn 1.45 2.35 11.33", "Zn 11.45 7.55 11.33", "Zn 1.41 7.90 11.33", "Zn 11.49 2.70 11.32", "O 8.09 9.74 11.32", "O 4.81 4.54 11.32", "O 8.06 4.56 11.31", "O 4.85 9.76 11.31", "O 11.32 4.59 11.29", "O 1.58 9.78 11.29", "Zn 4.79 7.93 11.01", "Zn 8.12 2.74 11.01", "Zn 8.09 7.91 11.01", "Zn 4.82 2.71 11.01", "Zn 9.68 5.15 10.52", "Zn 3.22 10.34 10.52", "Zn 6.44 5.16 10.51", "Zn 6.47 10.36 10.51", "O 3.11 7.16 10.50", "O 9.80 1.96 10.50", "O 3.14 1.97 10.48", "O 9.77 7.16 10.48", "Zn 9.60 0.03 10.41", "Zn 3.31 5.22 10.41", "O 6.44 7.14 10.39", "O 6.47 1.95 10.39", "Zn 12.80 5.16 10.29", "Zn 0.10 10.35 10.29", "O 0.06 7.07 10.16", "O 12.85 1.88 10.16", "O 9.67 4.55 8.57", "O 3.23 9.75 8.57", "O 3.22 4.54 8.56", "O 9.68 9.73 8.56", "O 6.44 4.55 8.56", "O 6.46 9.74 8.56", "Zn 3.18 7.78 8.55", "Zn 9.72 2.59 8.55", "Zn 3.19 2.56 8.54", "Zn 9.72 7.76 8.54", "Zn 6.46 2.58 8.46", "Zn 6.45 7.78 8.46", "O 0.01 4.52 8.44", "O 12.89 9.71 8.44", "Zn 0.01 7.76 8.37", "Zn 12.90 2.57 8.37", "Zn 8.06 5.16 7.65", "Zn 4.84 10.36 7.65", "Zn 4.84 5.17 7.63", "Zn 8.06 10.36 7.63", "Zn 11.26 5.16 7.62", "Zn 1.64 10.35 7.62", "Zn 11.27 10.37 7.61", "Zn 1.64 5.17 7.61", "O 4.81 7.15 7.60", "O 8.10 1.95 7.60", "O 4.82 1.95 7.60", "O 8.09 7.15 7.60", "O 11.26 7.12 7.54", "O 1.65 1.93 7.54", "O 1.66 7.13 7.54", "O 11.25 1.94 7.54"]}, "run_times": ["r²SCAN+rVV10 relaxation of the starting surface in our DFT code, with other functionals' single points (128 atoms): 846 s on 16 vCPUs (AMD EPYC).", "r²SCAN+rVV10 relaxations of a gas in our DFT code, with other functionals' single points, 5 runs (2 to 3 atoms): 143 to 1,851 s each on 8 vCPUs (AMD EPYC, Intel Xeon).", "relaxations with the treatment undone, on the learned potential PET-MAD-S (1.6): 155 s on 16 vCPUs (AMD EPYC).", "HSE06 single points in our DFT code, from r²SCAN+rVV10's states, 2 runs (128 to 130 atoms): 46 to 66 s each on one H200.", "basin hopping on the learned potentials PET-MAD-XS and PET-MAD-S (1.6), 2 runs (130 atoms): 1,263 to 1,794 s each on 16 vCPUs (AMD EPYC, Intel Xeon).", "r²SCAN+rVV10 relaxations of a coverage's candidates in our DFT code, with other functionals' single points (130 atoms): 2,616 s on 16 vCPUs (AMD EPYC).", "relaxations with a learned potential, and not DFT, 2 runs (130 atoms): 1 to 2 s each on one shared H100.", "r²SCAN+rVV10 relaxations of the surfaces that products leave behind, in our DFT code, with other functionals' single points (127 atoms): 2,211 s on 16 vCPUs (Intel Xeon)."]}